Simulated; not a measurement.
{"formula": "CaNiGa2", "space_group": "Cmcm", "property": "relaxed structure and formation energy", "method": {"name": "r²SCAN", "program": "dft", "known_error": "On alloys and other crystals with few anions or none in our tests, it missed measured formation enthalpies by 0.05 eV per atom and volumes by 1.5% on average."}, "notes": ["A learned potential took the relaxation's first steps, and DFT finished it. No distortion of lower symmetry was looked for, except any that an order of spins or orbitals brings, so the crystal may be unstable against one.", "The hull is built from a list of measured and predicted phases of these elements, in the same method. Most of those were relaxed by a learned potential and then loosely by DFT, which in a few left the potential's cell as it was.", "In our tests the cohesive energies of 22 transition metals missed by 0.4 eV per atom on average, and a compound carries its elements' errors in proportion.", "The states at the Fermi level are averaged over about 0.1 eV.", "The formation energy is relative to fcc Ca, ferromagnetic fcc Ni and α-Ga.", "Our list of phases has no other structure of this formula, so none was compared."], "structure": {"cell": {"a": 4.003, "b": 10.407, "c": 6.898}, "sites": [["Ca", "4c", 0, 0.0552, 0.25], ["Ni", "4c", 0, 0.7813, 0.25], ["Ga", "8f", 0, 0.3349, 0.0573]], "relaxed_in": "r²SCAN", "before_relaxation": {"source": "a measured one from the Crystallography Open Database", "space_group": "Cmcm", "cell": {"a": 4.058, "b": 10.364, "c": 6.959}, "sites": [["Ca", "4c", 0, 0.0579, 0.25], ["Ni", "4c", 0, 0.7814, 0.25], ["Ga", "8f", 0, 0.3392, 0.0568]]}}, "values": {"formation_energy_eV_per_atom": -0.531, "energy_above_hull_meV_per_atom": 5, "cohesive_energy_eV_per_atom": 3.63, "band_gap_eV": 0.0, "states_at_fermi_level_per_eV_per_atom": 0.45, "unenhanced_sommerfeld_coefficient_mJ_per_K2_per_mol_of_atoms": 1.05, "density_g_per_cm3": 5.51, "volume_Å3_per_atom": 17.96, "magnetic_order": "none", "dimensions_of_bonding": 3, "is_polar": false, "nearest_neighbours_Å": {"Ni–Ga": 2.44, "Ca–Ni": 2.85}, "neighbours": {"Ca": "3 Ni (1 at 2.85 and 2 at 3.09 Å), 10 Ga (4 at 3.13, 2 at 3.20 and 4 at 3.32 Å) and 2 Ca at 3.64 Å", "Ni": "6 Ga (2 at 2.44 and 4 at 2.47 Å) and 3 Ca (1 at 2.85 and 2 at 3.09 Å)", "Ga": "3 Ni (1 at 2.44 and 2 at 2.47 Å), 3 Ga (1 at 2.66 and 2 at 2.78 Å) and 5 Ca (2 at 3.13, 1 at 3.20 and 2 at 3.32 Å)"}, "lowest_mixture_of_other_formulas": [{"formula": "CaNi2Ga3", "space_group": "Cmcm", "share_of_atoms": 0.375, "formation_energy_eV_per_atom": -0.514, "structure_is_from": "the Materials Project"}, {"formula": "Ca3Ni4Ga4", "space_group": "I-43m", "share_of_atoms": 0.344, "formation_energy_eV_per_atom": -0.508, "structure_is_from": "the Materials Project"}, {"formula": "CaGa2", "space_group": "P6_3/mmc", "share_of_atoms": 0.281, "formation_energy_eV_per_atom": -0.601, "structure_is_from": "the Materials Project"}], "energy_above_that_mixture_meV_per_atom": 5}, "measured": ["Measured at an unlisted temperature: a = 4.058 Å, b = 10.364 Å and c = 6.959 Å (Zeitschrift für Kristallographie - New Crystal Structures 226, 439, 2011; COD 8103269). The relaxed volume is 1.8% smaller. In the measured cell, the relaxed fractional coordinates put every atom within 0.05 Å of its measured place.", "Measured: volume 18.29 Å³/atom (293 K, diffraction)."], "notes_on_the_results": {"notes": ["The relaxed crystal is itself among the listed phases, one from the Materials Project, and the Materials Project or the COD lists a sample in its space group.", "No lower state came from starting with parallel or opposed spins."]}, "run_times": {"relaxation_and_ground_state": ["r²SCAN single point, 8 runs (8 atoms): from 7 s (240 k-points, light settings) to 50 s (240 k-points, spin-polarised, light settings) on 4 vCPUs, summing to 3.3 min.", "r²SCAN single point, 4 runs (16 atoms, spin-polarised, light settings): from 19 s to 28 s (both of those: 120 k-points) on 16 vCPUs (AMD EPYC), summing to 91 s.", "r²SCAN relaxation (8 atoms, 300 k-points, 6 steps): 29 s on 16 vCPUs (Intel Xeon).", "r²SCAN single point with band energies (8 atoms, 320 k-points, bands at 286 k-points): 11 s on 16 vCPUs (AMD EPYC).", "Together these used 48 vCPU-minutes."]}}